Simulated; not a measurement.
{"formula": "Ra3Sc2AmO9", "space_group": "P-3m1", "property": "relaxed structure and formation energy", "method": {"name": "r²SCAN", "program": "dft", "known_error": "On compounds of Pa to Cm in our tests, with or without rVV10, it missed over 50 measured formation enthalpies by 0.07 to 0.08 eV per atom and 147 volumes by 2.2% on average."}, "notes": ["DFT took every step of the relaxation. No distortion of lower symmetry was looked for, except any that an order of spins or orbitals brings, so the crystal may be unstable against one.", "The values with spin–orbit coupling rest on a further run, with no atom moved and the spins started along c. All the others leave it out. With Pa to Cm we haven't tested the coupling's effect on the formation energy against measurement, and it can differ much between functionals and between programs.", "The hull is built from a list of measured and predicted phases of these elements, in the same method. Most of those were relaxed by a learned potential and then loosely by DFT, which in a few left the potential's cell as it was.", "In our tests the cohesive energies of 22 transition metals missed by 0.4 eV per atom on average, and a compound carries its elements' errors in proportion.", "In our tests the cohesive energies of Th to Cm missed by up to 1 eV per atom.", "The density takes Am's mass number as 243.", "A label such as Ra1 counts that element's sites, in the structure's order.", "Our list of phases has no other structure of this formula, so none was compared.", "Nearly all the compounds of Am and Ra from which the hull is built are copies of like elements' compounds, so a missing competing phase is likelier than usual.", "A partly filled 5f shell has several states in r²SCAN, and a calculation can end in one that is up to 0.1 eV per atom above the lowest, with another gap and another ranking of the magnetic orders. In our tests against measurement, r²SCAN bound trivalent americium too weakly, by about 0.8 eV for each Am atom, and tetravalent by 0.4. So it can make americium divalent where it really isn't.", "The moments on americium are the spins alone, without the orbital moment, which opposes the spin and is usually as large or larger. The real moments on americium, and their order, may be quite different, or they may vanish.", "Radium and americium have no stable isotopes, so this crystal is radioactive.", "Its two gaps alone don't show whether spin–orbit coupling has inverted the bands.", "r²SCAN can choose the wrong magnetic order, or give one to a crystal that really has none."], "caution": "Some of these results are doubtful; see the notes after them.", "structure": {"cell": {"a": 5.993, "c": 7.382}, "sites": [["Ra", "1a", 0, 0, 0], ["Ra", "2d", "1/3", "2/3", 0.325], ["Sc", "2d", "1/3", "2/3", 0.8516], ["Am", "1b", 0, 0, 0.5], ["O", "3e", 0.5, 0, 0], ["O", "6i", 0.1634, 0.8366, 0.662]], "relaxed_in": "r²SCAN", "before_relaxation": {"source": "a guess, made by putting other elements into another crystal's structure, with its cell estimated from like compounds, by learned potentials and a fit to DFT's volumes", "left_out_as_compressed": true, "compared_with": "the relaxed cell, which is over 3% larger"}}, "values": {"formation_energy_eV_per_atom": -3.12, "energy_above_hull_meV_per_atom": 0, "cohesive_energy_eV_per_atom": 5.81, "band_gap_eV": 0.29, "gap_is_direct": false, "least_direct_gap_eV": 0.39, "density_g_per_cm3": 8.35, "volume_Å3_per_atom": 15.31, "magnetic_order": "ferromagnetic", "kind_of_order_is_decided_in_this_method": false, "net_moment_μB_per_formula_unit": 3.0, "formation_energy_with_spin_orbit_eV_per_atom": -3.175, "band_gap_with_spin_orbit_eV": 0.48, "dimensions_of_bonding": 3, "is_polar": false, "nearest_neighbours_Å": {"Sc–O": 2.05, "Am–O": 2.08, "Ra–O": 2.96}, "neighbours": {"Ra1": "12 O (6 at 3.00 and 6 at 3.02 Å) [RaO₁₂ cuboctahedron]", "Ra2": "12 O (3 at 2.96, 6 at 3.00 and 3 at 3.05 Å) [RaO₁₂ cuboctahedron]", "Sc": "6 O (3 at 2.05 and 3 at 2.25 Å) [ScO₆ octahedron, angles 85 to 94°]", "Am": "6 O at 2.08 Å [AmO₆ octahedron]", "O1": "2 Sc at 2.05 Å (180° apart) and 4 Ra (2 at 2.96 and 2 at 3.00 Å)", "O2": "1 Am at 2.08 Å, 1 Sc at 2.25 Å and 4 Ra (2 at 3.00, 1 at 3.02 and 1 at 3.05 Å)"}, "shortest_distances_of_other_pairs_Å": {"Ra–Sc": 3.49, "Ra–Am": 3.69}, "lowest_mixture_of_other_formulas": [{"formula": "Ra2ScAmO6", "space_group": "Fm-3m", "share_of_atoms": 0.667, "formation_energy_eV_per_atom": -3.139, "structure_is_by_analogy": true}, {"formula": "Ra3Sc4O9", "space_group": "R-3m", "share_of_atoms": 0.178, "formation_energy_eV_per_atom": -3.443, "structure_is_by_analogy": true}, {"formula": "RaO2", "space_group": "I4/mmm", "share_of_atoms": 0.1, "formation_energy_eV_per_atom": -1.966, "structure_is_by_analogy": true}, {"formula": "Sc2O3", "space_group": "Ia-3", "share_of_atoms": 0.056, "formation_energy_eV_per_atom": -3.857, "structure_is_from": "the Materials Project"}], "energy_above_that_mixture_meV_per_atom": -4}, "notes_on_the_results": {"notes": ["Through its 12 O, Ra1 shares faces with 6 Ra, 6 Sc and 2 Am, and corners with 12 Ra. Through its 12 O, Ra2 shares faces with 6 Ra, 5 Sc and 3 Am, and corners with 12 Ra. Through its 6 O, Sc shares faces with 8 Ra, and corners with 3 Sc (Sc–O–Sc 180°) and 3 Am. Through its 6 O, Am shares faces with 8 Ra, and corners with 6 Sc.", "The formation energy is relative to bcc Ra, hcp Sc (ferromagnetic in r²SCAN, unlike the real metal; the moments lower that metal by about 40 meV per Sc atom), distorted double hcp Am (antiferromagnetic in r²SCAN, unlike the real metal) and O₂ molecules.", "The relaxed crystal is itself among the listed phases, one built by analogy with a form of Ba₃Sc₂UO₉.", "The magnetic order is undecided, since an order that lay near or below parallel spins in rougher runs has no final run on this structure.", "A distortion to a lower symmetry shifts atoms by up to 0.03 Å, which is averaged out in the structure that is given. Before that averaging, Am has 6 O (2 at 2.05 and 4 at 2.09 Å).", "The band gap is indirect, from Γ to A. Both edges of the gap belong to the majority spin. The least direct gap within one spin lies at a point near k = (0, 0, 0.33). r²SCAN puts the filled 5f levels of americium too high and the empty ones too low, so the real gap may be much wider than r²SCAN's, as it was by 1.5 to 2 eV in our tests of three dioxides. Here k is in the reciprocal axes of the conventional cell."]}, "run_times": {"relaxation_and_ground_state": ["r²SCAN single point, 3 runs (spin-polarised): from 44 s (15 atoms, 72 k-points, light settings) to 1.7 min (30 atoms, 36 k-points, light settings) on 4 vCPUs (Intel Xeon), summing to 3.4 min.", "r²SCAN single point, 12 runs (spin-polarised): from 30 s to 5.6 min (both of those: 30 atoms, 36 k-points, light settings) on 16 vCPUs (Intel Xeon), summing to 25 min.", "r²SCAN relaxation, 3 runs (spin-polarised): from 93 s (15 atoms, 240 k-points, 8 steps) to 5.5 min (30 atoms, 45 k-points, 7 steps) on 16 vCPUs, summing to 12 min.", "r²SCAN single point with band energies, 3 runs (15 atoms, spin-polarised): from 36 s (64 k-points, bands at 14 k-points) to 87 s (160 k-points, bands at 168 k-points) on 16 vCPUs (Intel Xeon), summing to 3.0 min.", "r²SCAN+SOC single point with band energies, 2 runs (15 atoms, 64 k-points): 2.5 min (bands at 14 k-points) and 12 min (with a search for the band edges over many further k-points) on 16 vCPUs (Intel Xeon).", "Together these used 15 vCPU-hours."]}}